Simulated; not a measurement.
{"property": "adsorption energy beyond DFT", "adsorbate": "PH3", "adsorbate_name": "phosphine", "adsorbate_formula": "H3P", "surface": "α-cristobalite SiO₂(101) with 4.9 single silanols per nm²", "series": ["Adsorption of the hydrides of Si, P, S and Cl on α-cristobalite SiO₂(101) with 4.9 single silanols per nm², changing the element", "Adsorption of the hydrides of group 15 on α-cristobalite SiO₂(101) with 4.9 single silanols per nm², changing the element", "Adsorption of compounds of P on α-cristobalite SiO₂(101) with 4.9 single silanols per nm², changing the ligands", "Adsorption of the compounds MH3 on α-cristobalite SiO₂(101) with 4.9 single silanols per nm², changing the central atom M", "Adsorption of PH3 on hydroxylated crystalline oxides, changing the oxide", "Adsorption of PH3 on hydroxylated SiO₂, changing its form and face", "Adsorption of PH3 on the metals, nitrides and oxides that meet in selective deposition, changing the surface", "Adsorption of PH3 on α-cristobalite SiO₂(101), changing how the surface is ended"], "definition": "The energy of the slab with one adsorbate, less those of the relaxed clean slab and the free adsorbate, so that a negative one means binding. It has no zero-point, thermal or spin–orbit term.", "slab": "The slab was cut from the bulk crystal, with two sheets of tetrahedra. Its lowest layers are held at the bulk's places, and their cut bonds are capped with H. Its top was annealed with the learned potential PET-MAD-S 1.6, and r²SCAN+rVV10 then chose among several forms. Its cell has 64 O, 32 Si and 16 H, and one adsorbate on one side, which is 0.61 per nm².", "structures": "A value beyond DFT is from single points on r²SCAN+rVV10's lattice and structures, and not at its own minimum. The structure with the adsorbate is the lowest found in which it stays whole, from poses that learned potentials proposed. No atom of it is within bonding distance of the surface, and it has no ordinary hydrogen bond.", "methods": {"RPA": "Exact exchange and the RPA's correlation on PBEsol's orbitals, with PAW, cutoffs of 570 eV for the orbitals and 200 eV for the response, and the DFT code's own corrections for that cutoff and for the mesh. It takes the whole slab, without spin, in a cell 22 Å high, with the Γ point, and the free adsorbate in a box. rSE adds renormalised single excitations.", "CCSD(T)-corrected": "The slab's value in RPA+rSE, plus CCSD(T)'s less RPA+rSE's on the slab's atoms that lie round the adsorbate, which are cut alike from the clean slab. With H on their 10 cut bonds they make the cluster H14O12Si7. CCSD(T) is MP2, extrapolated from triple- and quadruple-zeta sets with half of the counterpoise correction, plus its difference from MP2 in the smaller set, with frozen cores, frozen natural orbitals and a tolerance of 1 meV. The sets are correlation-consistent, with diffuse functions on O and P. The cluster's RPA is extrapolated like its MP2, and its functionals take the larger set.", "the functionals": "Plane-wave PAW DFT, with a dipole correction and Gaussian smearing of 0.01 eV, extrapolated to none. r²SCAN+rVV10 relaxed the slabs at a cutoff of 570 eV with the Γ point. rev-vdW-DF2, RPBE-D3, HSE06-D3 and ωB97M-V are self-consistent single points on those structures, at 510 eV (570 for ωB97M-V). D3 is the dftd3 library's, with zero damping for RPBE and Becke–Johnson damping for HSE06. The free adsorbate is in a box, at Γ. The DFT code's cutoffs are the middle of a smooth edge, and its single points have its search for lower electronic states. The slab's runs have no spin, and that with the adsorbate was tested for a magnetic state."}, "known_errors": {"beyond DFT": "This sort of face and adsorbate is unchecked against measurements. Against 14 measured energies of small molecules on hydroxylated silica, CCSD(T)-corrected erred by 0.43 eV (79%) on average, nearly all by binding too strongly, which missed our marks; r²SCAN+rVV10 erred by 0.51 eV (95%) in the same cases. All but one set a powder against the best site of one patch of glass, which is a hollow or a strained Si. In tests of convergence alone, a finer mesh or a higher response cutoff moved the RPA by 0.01 eV (1%) on average. A larger cluster moved the corrected value by 0.01 eV (1%). It also keeps the difference between RPA+rSE in plane waves and in Gaussians, which was 0.02 eV (2%) on average and 0.09 eV at most.", "the functionals": "Against 14 measured energies of small molecules on hydroxylated silica, r²SCAN+rVV10 failed our check. It missed them by 0.51 eV on average (95% of their mean), mostly binding too strongly, and changes between like cases by 0.30 eV (326%). The other methods' errors in the energies were 83% in rev-vdW-DF2, 78% in RPBE-D3, 101% in HSE06-D3 and 93% in ωB97M-V. All but one of those cases set a powder against the best site of a small patch of glass, which has deep hollows and strained Si. They leave out additions across a Si–O bond, by a rule made after the first results. On quartz, the one crystal, r²SCAN+rVV10's error was 5%. None of those adsorbates had P. In 76 adsorptions of molecules on silicon and, less often, its oxide and nitride, mostly weak ones, the mean differences from our values corrected to CCSD(T) were 8% (0.05 eV) for r²SCAN+rVV10, 10% for rev-vdW-DF2, 12% for ωB97M-V, 15% for RPBE-D3 and 17% for HSE06-D3. In 70 random cases, two searches that were at least as thorough as this one differed by over 0.05 eV in five (by up to 1.2 eV, or about 50%), and in a sixth only one of them found a minimum with the molecule whole. So a lower structure is missed in a few per cent or more. In 25 cases, 1.3 to 2 times the area moved the energy by 0.02 eV on average (1%), and 0.19 at most. In 27 cases on nine crystalline faces, a slab half as thick again moved it by 0.01 eV on average (1%) and 0.08 at most, but on rutile TiO₂(110) the thickness moved it by up to 0.3 eV (12%)."}, "adsorption_energy_eV": {"CCSD(T)-corrected": -0.3, "RPA+rSE": -0.3, "RPA": -0.26, "r²SCAN+rVV10": -0.33, "rev-vdW-DF2": -0.31, "RPBE-D3": -0.28, "HSE06-D3": -0.4, "ωB97M-V": -0.32}, "agreement": "All the methods agree on the sign.", "parts_of_RPA+rSE_eV": {"without_correlation": 0.02, "RPA_correlation": -0.28, "single_excitations": -0.04}, "the_cluster": {"adsorption_energy_on_it_alone_eV": {"r²SCAN+rVV10": -0.26, "ωB97M-V": -0.25, "Hartree–Fock": 0.02, "MP2": -0.26, "RPA": -0.18, "RPA+rSE": -0.24, "CCSD(T)": -0.24}, "the_slab's_CCSD(T)_value_with_r²SCAN+rVV10_in_place_of_RPA+rSE_eV": -0.31, "whole_counterpoise_correction_of_extrapolated_MP2_eV": 0.004, "largest_T1_diagnostic": 0.013, "structure": {"about": "In Å, with z along the outward normal. The cluster's last 10 H are its caps.", "adsorbate": ["P 0.00 0.00 0.00", "H 0.29 1.21 0.67", "H 0.74 -0.82 0.88", "H 1.04 0.14 -0.95"], "cluster": ["O -2.23 -2.91 -4.37", "Si -1.43 -1.50 -4.39", "O -2.42 -0.26 -4.05", "Si -0.32 2.61 -3.79", "Si 3.40 -0.58 -3.79", "O 1.14 1.99 -3.51", "O 3.51 0.99 -3.43", "O -0.20 4.19 -3.45", "Si -2.74 -4.00 -3.28", "Si 2.69 2.37 -3.29", "O -0.24 -1.47 -3.29", "Si -2.66 0.87 -2.90", "Si 1.07 -2.35 -2.94", "O -1.39 1.86 -2.83", "O 2.34 -1.36 -2.84", "O -2.58 -3.42 -1.78", "O 2.93 3.03 -1.82", "H -1.68 -3.28 -1.45", "H 3.84 3.00 -1.50", "O -3.00 0.22 -1.46", "O 0.74 -3.06 -1.51", "H -2.25 -0.08 -0.92", "H 1.08 -3.95 -1.36", "H -0.83 -1.31 -5.73", "H -0.76 2.39 -5.20", "H 2.96 -0.78 -5.20", "H 4.76 -1.14 -3.55", "H -0.70 5.00 -3.36", "H -4.16 -4.36 -3.53", "H -1.96 -5.25 -3.45", "H 3.15 3.33 -4.33", "H -3.89 1.62 -3.26", "H 1.27 -3.38 -3.99"]}}, "run_times": ["r²SCAN+rVV10 and ωB97M-V on capped clusters or the free adsorbate, in a quadruple-zeta basis, in the DFT code (37 atoms): 13 s on one H200.", "r²SCAN+rVV10 and ωB97M-V on capped clusters or the free adsorbate, in a quadruple-zeta basis, in the DFT code (4 atoms): 3 s on 16 vCPUs (AMD EPYC).", "MP2 on capped clusters or the adsorbate, in triple- and quadruple-zeta bases, in the DFT code (37 atoms): 87 s on one H200.", "MP2 on capped clusters or the adsorbate, in triple- and quadruple-zeta bases, in the DFT code (4 atoms): 3 s on 16 vCPUs (AMD EPYC).", "the RPA on PBEsol's orbitals, for capped clusters or the adsorbate, in triple- and quadruple-zeta bases, in the DFT code (37 atoms): 77 s on one H200.", "the RPA on PBEsol's orbitals, for capped clusters or the adsorbate, in triple- and quadruple-zeta bases, in the DFT code (4 atoms): 4 s on 16 vCPUs (AMD EPYC).", "CCSD(T) on capped clusters or the free adsorbate, in a triple-zeta basis, in the DFT code (37 atoms): 30 s on one H200.", "CCSD(T) on capped clusters or the free adsorbate, in a triple-zeta basis, in the DFT code (4 atoms): 4 s on 16 vCPUs (AMD EPYC).", "the RPA on PBEsol's orbitals, in the DFT code, 2 runs (112 to 116 atoms): 74 to 83 s each on one H200.", "the RPA on PBEsol's orbitals, in the DFT code (4 atoms): 15 s on one H100."]}